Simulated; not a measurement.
{"formula": "Mg2Ir2Al", "space_group": "Immm", "property": "Mössbauer parameters", "of": {"nucleus": "193Ir"}, "method": {"name": "r²SCAN", "program": "dft", "known_error": "These runs use's own PAW data, which differ from the ground state's."}, "notes": ["Spin–orbit coupling is left out, which can move the gradients at and beside Ir. In our tests it moved some heavy elements' by next to nothing, and Bi's in Bi₂Se₃ by over half."], "values": {"sites": {"Ir": {"isomer_shift_mm_per_s": 1.07, "quadrupole_splitting_mm_per_s": -6.5, "Vzz_1e21_V_per_m2": -41.9, "asymmetry": 0.18, "Vzz_axis": "along b (towards a neighbouring Ir)"}}}, "structure": {"cell": {"a": 3.856, "b": 5.584, "c": 7.8}, "sites": [["Mg", "4i", 0, 0, 0.298], ["Ir", "4g", 0, 0.2702, 0], ["Al", "2b", 0, 0.5, 0.5]], "relaxed_in": "r²SCAN", "starting_structure": "a calculated one from the Alexandria database"}, "ground_state": {"method": "r²SCAN", "program": "dft", "energy_above_hull_meV_per_atom": 115, "magnetic_order": "none"}, "notes_on_the_results": {"notes": ["The parameters are for atoms at rest. Velocities are for the γ ray of 73 keV. The splitting has the sign of eQVzz, for the ground level's tabulated quadrupole moment Q of +751 mb (Stone, IAEA, INDC(NDS)-0833, 2021).", "By Löwdin's projections in the DFT code, Ir's d orbitals hold 8.49 electrons, and dxy + dx²−y² − (dxz + dyz)/2 − dz² is +0.27, with z along the axis of Vzz. These counts move charge from anions to cations, so they compare only between sites with like neighbours, and to about 0.03 electron. A positive imbalance makes Vzz more positive, but uneven p orbitals, which aren't counted, often outweigh it.", "The isomer shift is against Ir metal, from the density at the nucleus by a straight line that is fitted to the measured shifts of 7 sites. So few sites make the known error itself unsure, and five of them are complex ions, which we calculated in salts of our own choice."]}, "run_times": {"this_property": ["r²SCAN single point with electric field gradients (5 atoms, 5,184 k-points): 71 s on 4 vCPUs (Intel Xeon).", "r²SCAN single point with electric field gradients on a coarser k-mesh as a check (5 atoms, 2,304 k-points): 41 s on 4 vCPUs (Intel Xeon).", "r²SCAN single point (5 atoms, 1,215 k-points): 21 s on 4 vCPUs (Intel Xeon).", "Together these used 8.9 vCPU-minutes."]}}